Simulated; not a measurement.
{"formula": "La5Si2Bi2", "space_group": "Cmce", "property": "orbital make-up of the electronic states", "method": {"name": "r²SCAN+rVV10, with Löwdin's projections of the states", "program": "our DFT code", "known_error": "In our tests on 61 crystals, our DFT code and VASP agreed within 0.05 eV on a centre and 1 point on a share nine times in ten, but another choice of orbitals often changes a share by 10 to 60% of itself, and typically moves a centre by 0.1 eV, or by 0.3 for an early metal's d and 0.7 for a metal's p."}, "notes": ["Our DFT code projects the states on free atoms' orbitals, made orthogonal by Löwdin's method, and our own script averages over energy, so counts and shares are approximate.", "A shell's centre is the mean energy of the middle 80% of its filled states, over all its element's atoms, and its marks are the means around their 10% and 90% points. Its count includes its share of the bonds, so a formally empty shell has one too.", "Energies are from the Fermi level, and states are counted down to −12 eV, or −17 for La 5d, Si 3p, Bi 6s and Bi 6p. A shell may have gaps between its marks, so its centre is a mean and needn't be a level. Weight in a distant band can pull a mark far out, and the centre too.", "Densities of states are of both spins, and are converged to about 5%, except beside narrow peaks and in dips. Those at the Fermi level are averaged over about 0.1 eV, so beside a steep edge they take in its tail.", "The rest of the states lies in shells that aren't named, such as most elements' outer s, or in no orbital, as between the atoms. Most metals' empty p shells aren't projected on, so their neighbours' counts and shares take in part of that weight.", "The d shell of La is wide enough to take in part of the neighbours' states, so its weight in the filled states and at the Fermi level can be too high.", "The f shell of La is empty in the free atom, so its count is mixed in from other states, and its weight in the filled states and at the Fermi level depends much on the projection.", "These states are calculated without spin–orbit coupling, which would split Bi 6p.", "The remaining notes are on the crystal's structure and ground state.", "r²SCAN+rVV10 can give a metal moments that are too large, or that the real one lacks, and can choose the wrong order."], "structure": {"cell": {"a": 16.149, "b": 8.296, "c": 8.312}, "sites": [["La", "4a", 0, 0, 0], ["La", "16g", 0.1284, 0.177, 0.3236], ["Si", "8f", 0, 0.1084, 0.608], ["Bi", "8d", 0.2098, 0, 0]], "relaxed_in": "r²SCAN+rVV10", "starting_structure": "a calculated one from the Alexandria database"}, "values": {"filled_shells": {"La 5d": {"electrons_per_atom": 2.1, "centre_eV": -1.89, "lower_mark_eV": null, "upper_mark_eV": -0.2}, "La 4f": {"electrons_per_atom": 0.1, "centre_eV": -1.51, "lower_mark_eV": -3.9, "upper_mark_eV": -0.2}, "Si 3p": {"electrons_per_atom": 2.9, "centre_eV": -2.03, "lower_mark_eV": -3.9, "upper_mark_eV": -1.0}, "Bi 6s": {"electrons_per_atom": 1.6, "centre_eV": -10.73, "lower_mark_eV": -11.0, "upper_mark_eV": -10.4}, "Bi 6p": {"electrons_per_atom": 3.6, "centre_eV": -2.27, "lower_mark_eV": -3.3, "upper_mark_eV": -1.2}}, "states_at_the_fermi_level_per_eV_per_atom": 0.69, "mean_states_per_eV_per_atom_in_ranges_from_the_fermi_level": {"−1.5 to 0 eV": 0.6, "−0.3 to 0 eV": 0.63, "0 to 0.3 eV": 0.69, "0 to 1.5 eV": 0.92}, "shares_at_the_fermi_level_percent": {"La 5d": 80, "La 4f": 6, "Si 3p": 5, "Bi 6p": 4, "the rest": 5}, "states_at_the_fermi_level_per_eV_per_atom_of_its_element": {"La 5d": 0.99, "La 4f": 0.073, "Si 3p": 0.15, "Bi 6s": 0.009, "Bi 6p": 0.11}}, "ground_state": {"method": "r²SCAN+rVV10", "program": "our DFT code", "energy_above_hull_meV_per_atom": 16, "magnetic_order": "ferromagnetic"}, "notes_on_the_results": {"notes": ["Part of La 5d lies far down, among the s bands, which pull its lower mark down to −6.0 eV, so that isn't given as a value.", "Within 1.5 eV of the Fermi level the density of states, per eV and atom and averaged over about 0.1 eV, is highest (1.72) at the upper end of that range. Within 1.5 eV of the Fermi level it is lowest (0.25) at −0.80 eV."]}, "run_times": {"this_property": ["Our DFT code, r²SCAN+rVV10 single point with density of states (18 atoms, 5×5×5 k-mesh, 648-point k-mesh for the density of states, spin-polarised): 5.3 min on 16 vCPUs (AMD EPYC)."]}}